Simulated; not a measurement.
{"formula": "La2RhPt", "space_group": "P2_1/m", "property": "Bader charges", "method": {"name": "r²SCAN, with Bader's analysis of the density", "program": "our DFT code", "known_error": "In our tests on over 100 crystals, our DFT code's and VASP's mean charges of an element differed by 0.01 e in the median, and by about 0.3 e at most, in perchlorates, where our DFT code's match a calculation with all the electrons."}, "notes": ["A Bader charge is not an oxidation state: in a salt it's usually smaller, and in an alloy it also counts how the atoms share the space.", "Our own script averages the atoms' charges, and gives any maximum of the density on a bond between two like atoms of a non-metal or metalloid to those atoms.", "Electrons between the atoms, as in an electride, count as an atom's unless the density has a maximum there.", "The values leave out spin–orbit coupling."], "structure": {"cell": {"a": 5.988, "b": 4.337, "c": 8.008, "beta": 109.51}, "sites": [["La", "2e", 0.2258, 0.25, 0.4362], ["La", "2e", 0.2253, 0.25, 0.926], ["Rh", "2e", 0.689, 0.25, 0.2942], ["Pt", "2e", 0.6742, 0.25, 0.7949]], "relaxed_in": "r²SCAN", "starting_structure": "a calculated one from the Alexandria database"}, "values": {"mean_charges_e": {"La": 1.4, "Rh": -1.31, "Pt": -1.5}, "mean_basin_volumes_Å3": {"La": 21.9, "Rh": 25.8, "Pt": 28.3}}, "ground_state": {"method": "r²SCAN", "program": "our DFT code", "energy_above_hull_meV_per_atom": 10, "magnetic_order": "none"}, "run_times": {"this_property": ["Our DFT code, r²SCAN single point with Bader charges (8 atoms, 490 k-points): 33 s on 16 vCPUs (Intel Xeon)."]}}